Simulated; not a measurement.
{"formula": "Al2O3", "space_group": "R-3c", "property": "point defect", "of": {"defect": "O vacancy"}, "method": {"name": "r²SCAN supercell at one k-point, searched from several starting structures in PBEsol, corrected for its size, and set against HSE06's band edges, with the energies of the states that are stable or nearly so from a larger supercell of 190 atoms", "program": "VASP 6.6.1, with our DFT code for the band edges and the permittivity, and pydefect 0.10.1 for the correction", "known_error": "Seven anion vacancies' levels were 0.6 eV from measured ones on average; formation energies were 0.5 eV off for Schottky and Frenkel pairs, nearly all in halides, and a like calculation of neutral oxygen vacancies was 0.8 eV off; those tests had no larger supercell."}, "notes": ["Charges from +2 to −4 were calculated, in a supercell of 80 atoms whose images lie 9.5 Å apart. There, at one mean-value k-point, away from Γ, VASP relaxed 16 defect structures with PBEsol, and then, with r²SCAN, the best at each charge that the defect held. A relaxation stops, often at its first step in the second functional, once it is predicted to gain under 4 meV more in the first or 8 meV in the second, and that gain is counted. One that runs out of steps may have up to 50 meV left. The size correction (after Kumagai and Oba) uses a static permittivity of 9.3 to 11.3 by axis.", "The remaining notes are on the crystal's structure and ground state.", "The gap in r²SCAN is typically 20 to 30% too narrow, by our tests."], "structure": {"cell": {"a": 4.759, "c": 12.995}, "sites": [["Al", "12c", 0, 0, 0.1481], ["O", "18e", 0.3064, 0, 0.25]], "relaxed_in": "r²SCAN", "starting_structure": "a measured one from the Crystallography Open Database"}, "values": {"host_band_gap_eV": 8.09, "stable_charges": [2, 1, 0, -1], "transition_levels": [{"charges": "+2/+1", "above_valence_band_eV": 3.48, "below_conduction_band_eV": 4.61}, {"charges": "+1/0", "above_valence_band_eV": 4.18, "below_conduction_band_eV": 3.91}, {"charges": "0/-1", "above_valence_band_eV": 8.01, "below_conduction_band_eV": 0.08}], "formation_energy_with_fermi_level_at_valence_band_top_eV": {"+2": -5.72, "+1": -2.24, "0": 1.95, "-1": 9.96, "-2": 18.08, "-3": 26.46, "-4": 35.0}, "formation_energy_with_fermi_level_in_mid_gap_eV": 1.81, "growth_for_these_energies": {"favours_the_defect": "most", "chemical_potentials_from_elements_at_0_K_eV": {"O": -5.51}, "in_equilibrium_with": ["elemental Al"]}, "opposite_growth": {"chemical_potentials_from_elements_at_0_K_eV": {"O": -1.1}, "in_equilibrium_with": ["O₂ gas at 1000 K and 1 bar"], "adds_to_formation_energy_eV": 4.41}, "unpaired_electrons": {"+2": 0, "+1": 1, "0": 0, "-1": 1}, "capture_of_a_carrier": {"charge_before": 0, "captures": "hole", "zero_phonon_line_eV": 4.18, "relaxation_energy_eV": 1.72, "mean_phonon_energy_meV": 71, "huang_rhys_factor": 24.2, "classical_barrier_to_nonradiative_capture_eV": 0.88, "emission_peak_if_radiative_eV": 2.46, "emission_width_at_300_K_eV": 0.88}}, "ground_state": {"method": "r²SCAN", "program": "our DFT code", "energy_above_hull_meV_per_atom": 0, "magnetic_order": "none"}, "notes_on_the_results": {"notes": ["Aligned by the mean electrostatic potential, HSE06's valence-band top lies 0.89 eV below r²SCAN's, and its conduction-band bottom 0.05 eV above r²SCAN's, whose gap is 7.16 eV with the supercell's settings. Unless it is said below, a deep level stays put while those edges move, so its depth changes by that edge's shift.", "With r²SCAN, VASP also relaxed the states that are stable or nearly so in a larger supercell, of 190 atoms whose images lie 12.7 Å apart, and corrected them likewise. That changed their energies by −0.04 eV at +2, −0.02 eV at +1, −0.02 eV at 0, −0.01 eV at −1 and −0.06 eV at −2. The results include those changes, while the structures, the relaxation that follows a capture and any other state's energy are the first cell's. Counting from the valence-band top, the first cell alone gave (+2/+1) at 3.46 eV; (+1/0) at 4.18 eV; (0/−1) at 8.00 eV.", "At a charge of +2, its 4 nearest Al (at first 1.86 to 1.97 Å away) move about 0.25 Å outwards. At a charge of +1, with one unpaired electron and 65% of the atoms' spin on two Al and six O, its 4 nearest Al (at first 1.86 to 1.97 Å away) move about 0.1 Å outwards. At a charge of 0, its 4 nearest Al (at first 1.86 to 1.97 Å away) move about 0.05 Å inwards. At a charge of −1, with one unpaired electron and 53% of the atoms' spin on three Al, its 4 nearest Al (at first 1.86 to 1.97 Å away) move by up to 0.5 Å inwards.", "At a charge of −4 it or the atoms near it can rearrange, but the best such structure that was found misses being stable by 0.76 eV where it comes nearest: one Al atom nearby moves 1.1 Å towards the site, and then has 2 O at 2.01 to 2.18 Å and 1 Al at 2.35 Å, while one other Al atom moves 0.6 Å towards the site.", "At a charge of 0 the defect can capture a hole from the valence-band top, which frees 4.18 eV. The atoms then move, by 1.8 amu^½ Å in mass-weighted distance, and give 1.72 eV to phonons, so the emission peaks at 2.46 eV. Of that relaxation, 0.50 eV is the correction for the cell's size, mostly for the ions' polarisation beyond it. The motion and its forces are only those within the cell. By the forces that set off that motion, the phonons' mean energy is 71 meV, and so the Huang–Rhys factor is 24. That makes the band 0.82 eV wide at half its height in the cold, and 0.88 eV at 300 K. The two states' parabolas cross 0.88 eV up, which is the classical barrier to capture without light. Any error in HSE06's gap passes into these energies. Stiff modes rule the phonons' mean energy, so the Huang–Rhys factor is a lower bound. The hole is taken from its band's edge, though by this method it first traps itself in this crystal, by 0.81 eV, which would lower the zero-phonon line by as much. In our tests in GaN, this method's emission peaks were 0.15 to 0.9 eV too low.", "O₂ is taken as no richer than at 1000 K and 1 bar, and all else is at 0 K. With the Fermi level less than 2.86 eV above the valence-band top its energy is below zero, so it would form until it had pushed the Fermi level back.", "The size correction reaches 3.3 eV in the first supercell, so the energy at a charge of −3 and −4 is less sure. The level (0/−1) lies so near the conduction-band bottom that the charge −1 may not be stable. Only the nearest neighbours are listed, so longer bonds may be left out. HSE06 often makes so wide a gap too narrow, by a few tenths of an eV or, in the widest, by over 2 eV, so levels may lie further from one edge or both than is given, and one just inside the true gap may be missed. The edges' error also passes into the formation energies of charged states, and of those with a shallow or localised carrier."]}, "run_times": {"this_property": ["Our DFT code, r²SCAN single point (10 atoms, 100 k-points): 6 s on 4 vCPUs (Intel Xeon).", "Our DFT code, HSE06 single point with band energies (10 atoms, 4×4×4 k-mesh, bands at 1 k-point): 9 s on 16 vCPUs (AMD EPYC).", "Our DFT code, r²SCAN single point with band energies (10 atoms, 6×6×6 k-mesh, bands at 4 k-points): 5 s on 4 vCPUs (Intel Xeon).", "Our DFT code, r²SCAN DFPT Γ-point phonons, permittivity and Born charges with their ground state (10 atoms, 100 k-points, 100-point k-mesh for the density and further k-points of its own for the field's response): 9 s on 16 vCPUs (AMD EPYC).", "pydefect, finite-size charge corrections, 26 runs: 2 to 3 s each on 4 vCPUs, summing to 68 s.", "Its runs, timed or not, include those on the perfect crystal, and any on an element, but not those behind its hull of competing phases."]}}